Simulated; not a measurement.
{"property": "XPS core-level shifts at a defect", "host": "zinc-blende AlAs", "formula": "AlAs", "space_group": "F-43m", "defect": "O on a site of As next to an interstitial H", "symbol": "O_As–H_i(+2)", "charge": 2, "series": ["Core-level shifts of O in zinc-blende AlAs", "Core-level shifts of the host's atoms around a guest on a site of As next to an interstitial H in zinc-blende AlAs"], "method": "Every value is calculated by DFT, and not measured, in the plane-wave PAW program VASP 6.6.1. The cell has 216 sites, on a lattice from r²SCAN in our DFT code, with one mean-value k-point, a cutoff of 410 eV and the PAW files Al_GW, As_GW, H and O. The start is the lowest state of this charge in an earlier search of many sites, shapes and spins, in r²SCAN and HSE06. Its relaxation is in the meta-GGA r²SCAN, as a closed shell. That state's bonds, charges and core levels are used to choose at most three atoms, within 5.5 Å of the defect. On that structure, r²SCAN, the screened hybrid HSE06 and the GGA PBEsol give each one's binding energy as the difference of two total energies (ΔSCF), without and with a whole core hole. Its electron leaves the cell, the valence electrons relax, and the atoms and the other core electrons are held. The hole has no spin, and there is no spin–orbit coupling. Such an energy holds a constant of the PAW file, so only its shift is given, from a reference in the same supercell. Our own code aligns each cell with the perfect one by its far atoms' core levels, and takes out the potential of a charged defect's images, as Kumagai and Oba's point charges (Phys. Rev. B 89, 195205) in the crystal's calculated static permittivity. Bader charges are from critic2, with the smooth valence density summed in the whole density's basins, so they can differ from all-electron ones. The warm-ups start from neutral atoms' density, which in a charged cell draws a harmless warning from VASP's mixer (BRMIX).", "definitions": "A positive shift is to a higher binding energy. It's that between two peaks of one sample, with one Fermi level, in the limit of few defects. A defect that moves the Fermi level also moves all the peaks together, which isn't counted. A charged defect's own potential is counted, with no screening by free carriers or by a nearby defect of the other sign. The initial-state part is from the Kohn–Sham core level in the ground state, and the screening part is the rest, which is negative where the electrons screen the hole better than at the reference. The final state is the one that an SCF with a closed shell reached, and there are no satellites, widths or intensities. Few atoms lie beside a dilute defect, so a shift doesn't show that its peak could be seen. A small v is a vacancy.", "lab_check": "This method missed its lab check, whose mark was a mean miss of 25%. On 36 shifts of a host's atom with one or two known bonds changed, r²SCAN's mean miss was 0.63 eV, or 56% of the measured shifts' mean size (59% in HSE06 and 52% in PBEsol). Of the 34 that were measured at 0.3 eV or more, it gave 33 the right sign and 1 almost no shift, but it gave the smaller shift of Si–H in silicon the wrong sign. All are lines of O, C, Si, Ge or As, so no metal's line was checked, and none was measured at a lone defect in a bulk crystal. They are of the same bond at a surface, at an interface or in a film, where its strain, screening and charge differ. Our shift was too large in 13 of the 14 where our defect was charged (mostly O–H), and too small in 15 of the 22 where it was neutral. On 6 shifts between two forms of a guest, mostly in heavily doped or implanted samples, r²SCAN's mean miss was 2.55 eV (89%), with every sign right. Most of that miss is from two shifts in SiO₂ between forms of opposite charge, which it made about 2.5 times too large.", "known_error": "In our tests in r²SCAN, a cell about twice as large moved 35 shifts at 16 charged defects by a mean 0.02 eV (1.5% of their mean size) and at most 0.08, and 12 shifts at 6 neutral ones by a mean 0.04 eV (6%) and at most 0.15, at a deep defect in silicon. A cutoff of 600 eV with harder PAW files for the light elements moved 20 shifts by a mean 0.01 eV (0.7%). Like atoms' core levels in the perfect cells differ by up to 0.04 eV, and mostly by under 0.01, so a shift of under 0.1 eV means little. Searching 61 defects again, with three times the random moves, found a lower state at 7 of their 183 stable charges (4%).", "notes": ["H has no core level.", "With one k-point, atoms that should be alike beside a deep defect in silicon can differ in their places and shifts, and the most shifted of them is the one given. This host has shown the same error.", "In our tests on a few gas molecules, the frozen core of this PAW file for Al put two Al 2p shifts a mean 0.15 eV (12%) off all-electron ΔSCF's in PySCF.", "This PAW file for As freezes the shallow 3d shell that holds the hole, which can put its shifts off, above all beside O or F. "], "lines": [{"line": "O 1s", "atom": "O2", "which": "the defect's own O", "neighbours_in_r²SCAN": "1 H at 0.98 Å and 2 Al at 1.93 Å", "Bader_charge_in_r²SCAN_e": -1.52, "against": "the line of O_As(+1) in the same crystal", "shift_eV": {"r²SCAN": 1.64, "HSE06": 1.68, "PBEsol": 1.51}, "agreement_between_methods": "The three methods agree on the sign. They span 0.17 eV, or 11% of their mean size.", "parts_in_r²SCAN_eV": {"initial_state": 0.96, "screening": 0.68}, "alignment_and_images_included_in_r²SCAN_eV": 0.23, "reference_sites_in_r²SCAN": [{"neighbours": "3 Al at 1.93 Å", "Bader_charge_e": -1.73}]}, {"line": "Al 2p", "atom": "Al3", "which": "the Al whose bonds the defect changes most, or one of several such, which is on or near a site of its own, 1.9 Å from the nearest part of the defect", "neighbours_in_r²SCAN": "1 O at 1.93 Å and 3 As at 2.42 to 2.52 Å", "Bader_charge_in_r²SCAN_e": 2.1, "against": "the line of Al in the perfect crystal", "shift_eV": {"r²SCAN": 1.38, "HSE06": 1.38, "PBEsol": 1.26}, "agreement_between_methods": "The three methods agree on the sign. They span 0.12 eV, or 9% of their mean size.", "parts_in_r²SCAN_eV": {"initial_state": 1.18, "screening": 0.2}, "alignment_and_images_included_in_r²SCAN_eV": 0.42, "reference_sites_in_r²SCAN": [{"neighbours": "4 As at 2.46 Å", "Bader_charge_e": 1.99}]}, {"line": "As 3d", "atom": "As6", "which": "of the As at and around the defect, the one with the largest initial-state shift, which is on or near a site of its own, 2.9 Å from the nearest part of the defect", "neighbours_in_r²SCAN": "4 Al at 2.40 to 2.53 Å", "Bader_charge_in_r²SCAN_e": -1.99, "against": "the line of As in the perfect crystal", "shift_eV": {"r²SCAN": 0.86, "HSE06": 0.86, "PBEsol": 0.8}, "agreement_between_methods": "The three methods agree on the sign. They span 0.06 eV, or 7% of their mean size.", "parts_in_r²SCAN_eV": {"initial_state": 0.91, "screening": -0.05}, "alignment_and_images_included_in_r²SCAN_eV": 0.41, "reference_sites_in_r²SCAN": [{"neighbours": "4 Al at 2.46 Å", "Bader_charge_e": -1.99}]}], "structure_in_r²SCAN": {"shape": "One H lies between the sites, with 1 O at 0.98 Å and 2 Al at 2.34 Å. One O lies 0.91 Å from a 4-fold site of As, with 1 H at 0.98 Å and 2 Al at 1.93 Å. Those two atoms are 0.98 Å apart.", "largest_force_eV_per_Å": 0.02, "triplet_above_the_closed_shell_at_this_structure_and_k_point_eV": 1.49, "nearest_and_most_shifted_atoms": {"columns": "atom, x, y and z (Å from the defect's middle), Bader charge (e), and initial-state shift (eV; Al 2p, As 3d and O 1s) from its own site in the perfect crystal, or for one of the defect's own atoms from its reference", "rows": ["H1 -0.137 -0.333 -0.333 +0.59 –", "O2 0.137 0.333 0.333 -1.52 +0.96", "Al3 0.807 -0.791 1.756 +2.10 +1.18", "Al4 0.807 1.756 -0.792 +2.09 +1.18", "Al5 -2.590 -1.302 -1.307 +1.89 +1.22", "As6 -0.704 -2.351 -2.351 -1.99 +0.91", "As7 2.137 -2.364 0.453 -1.99 +0.52", "As8 2.137 0.453 -2.365 -1.99 +0.52", "As9 2.115 0.534 3.309 -1.99 +0.56", "As10 2.115 3.311 0.533 -1.99 +0.56", "Al11 0.699 -3.814 -0.911 +2.00 +0.57", "Al12 0.697 -0.911 -3.815 +1.99 +0.57", "Al13 -2.508 2.232 2.229 +1.90 +1.20", "Al14 3.577 -0.966 -0.967 +2.00 +0.41", "As15 -0.704 -2.216 3.177 -1.96 +0.66", "As16 -0.704 3.178 -2.218 -1.96 +0.66", "As17 -3.645 -2.399 0.520 -1.99 +0.80", "As18 -3.647 0.524 -2.402 -1.99 +0.80", "As19 -3.630 0.446 3.346 -1.99 +0.78"]}, "references": {"O_As(+1)": "One O lies 0.59 Å from a 4-fold site of As, with 3 Al at 1.93 Å."}, "primitive_cell_Å": ["2.8394 -2.8394 0.0000", "-2.8394 0.0000 -2.8393", "2.8394 2.8394 0.0000"], "supercell_matrix": [[-3, -6, -3], [-3, 0, 3], [-3, 0, -3]], "nearest_image_Å": 17}, "run_times": ["r²SCAN relaxation in VASP, with core levels and a triplet's single point, 2 runs (216 to 217 atoms): 1,455 to 1,642 s each on 16 vCPUs (AMD EPYC).", "r²SCAN relaxation of the perfect cell in VASP, with core levels (216 atoms): 523 s on 16 vCPUs (AMD EPYC).", "r²SCAN single point in VASP, and its Bader charges in critic2, 3 runs (216 to 217 atoms): 444 to 715 s each on 16 vCPUs (AMD EPYC).", "r²SCAN single points without a core hole and with each, in VASP, from a semilocal warm-up, 4 runs (216 to 217 atoms): 763 to 2,372 s each on 16 vCPUs (AMD EPYC, Intel Xeon).", "HSE06 single point without a core hole, in VASP, from a semilocal warm-up, 3 runs (216 to 217 atoms): 1,238 to 2,206 s each on 16 vCPUs (AMD EPYC).", "HSE06 single point with a core hole, in VASP, from a semilocal warm-up, 6 runs (216 to 217 atoms): 1,483 to 2,755 s each on 16 vCPUs (AMD EPYC, Intel Xeon).", "PBEsol single points without a core hole and with each, in VASP, from a semilocal warm-up, 4 runs (216 to 217 atoms): 350 to 852 s each on 16 vCPUs (AMD EPYC, Intel Xeon).", "PBEsol single point without a core hole, in VASP, from a semilocal warm-up (216 atoms): 235 s on 16 vCPUs (AMD EPYC)."]}